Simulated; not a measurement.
{"formula": "CuCd2GaS4", "space_group": "Cm", "property": "lattice thermal conductivity", "of": {"temperature_K": 600}, "method": {"name": "the phonons' Boltzmann equation with three-phonon, four-phonon and isotope scattering, and wave-like tunnelling between branches, on forces from r²SCAN", "program": "The DFT code, phono3py 4.13 and FourPhonon 1.3, with our own scripts for the force constants", "known_error": "In our tests near 300 K, some in PBEsol, crystals that were too anharmonic for this method or had imaginary modes came out at 0.3 to 4 times the measured value."}, "notes": ["The crystal is taken as perfectly ordered, and any mixing of its elements on one kind of site, as in a solid solution, would usually lower the conductivity, and greatly if their masses differ widely.", "An element's sites are numbered in the order in which the structure lists them.", "Wavevectors q are in the reciprocal axes of the conventional cell.", "The remaining notes are on the crystal's structure and ground state.", "r²SCAN puts Cu's and Ag's filled d levels too high, so such a compound's gap is typically 0.6 to 1.1 eV too narrow, and can close."], "caution": "Some of these results are doubtful; see the notes after them.", "values": {"conductivity_W_per_m_K": null}, "structure": {"cell": {"a": 14.671, "b": 3.923, "c": 6.804, "beta": 116.66}, "sites": [["Cu", "2a", 0, 0, 0], ["Cd", "2a", 0.2404, 0, 0.8885], ["Cd", "2a", 0.744, 0, 0.4193], ["Ga", "2a", 0.4957, 0, 0.4688], ["S", "2a", 0.045, 0, 0.6993], ["S", "2a", 0.3212, 0, 0.3088], ["S", "2a", 0.5526, 0, 0.2066], ["S", "2a", 0.8247, 0, 0.8229]], "relaxed_in": "r²SCAN", "starting_structure": "a calculated one from the Alexandria database"}, "ground_state": {"method": "r²SCAN", "program": "dft", "energy_above_hull_meV_per_atom": 74, "magnetic_order": "none"}, "notes_on_the_results": {"notes": ["The conductivity isn't settled, since in displacements as large as thermal motion's at 600 K the cubic forces are 31.1% of the harmonic ones, and we trust force constants of the lattice at rest only up to 30%. The fitted force constants give no imaginary phonon.", "Its phonons' widths are on average 10.5% of their frequencies, where we trust this perturbation theory only up to 8%. Without four-phonon scattering, whose calculated rates are unsure once they are so high, the mean width would be 6.4%. The solution itself came to 1.11 W/(m K), as a mean over directions. That and the figures below may be far off, and count as no values. In our tests, crystals that were too anharmonic mostly came out at 0.4 to 0.9 times their measured conductivities, but CuI at 4 times. The force constants were fitted to the forces in 178 randomly displaced supercells, without the long-range forces of Born charges, for which the crystal's gap in r²SCAN is too narrow.", "By direction, the solution came to 1.09 W/(m K) along a, 1.31 along b and 0.88 along c, and its principal values are 0.88, 1.15 and 1.31. The lowest lies 2° from c.", "The heat capacity is 1.85 MJ/(m³ K). In displacements as large as classical thermal motion's, the cubic forces are 31% of the harmonic ones. The strongest bonds set that figure, which says little of a loosely held atom. Over all the modes, most of which carry little heat, the phonons' widths are on average 10.5% of their frequencies, and would be 6.4% without four-phonon scattering. Four-phonon collisions make 35% of the scattering of those that carry the heat.", "Half of the heat is carried by phonons below 33 cm⁻¹, and nine tenths below 85, in a spectrum that reaches 360 and whose widest gap runs from 167 to 216. Half is carried by free paths of over 20 nm, in modes that hold 0.57% of the heat capacity. Half is carried by phonons that are faster than 1.9 km/s, and half by those that live longer than 9.4 ps. These medians follow whichever modes still carry the heat, so more scattering can raise them.", "By frequency, in steps of 20 cm⁻¹ from zero, the shares of the heat are 25, 40, 20, 4, 4 and 3%, with 5% above 120. By branch, counted from the lowest at each wavevector, the first 6 carry 32, 36, 15, 2, 1 and 1%, and the other 18 together 13%.", "These are the 8 modes with the largest shares of the heat on this mesh of 1,350 wavevectors, each with its number of equivalent wavevectors, its frequency, speed and lifetime, and their joint share: branch 3 at q = (1/5, 0, 0), ×2, 27 cm⁻¹, 5.2 km/s, 24 ps, 3.9%; branch 2 at q = (1/5, 0, 0), ×2, 10 cm⁻¹, 1.9 km/s, 130 ps, 2.9%; branch 1 at q = (1/5, 0, 0), ×2, 9 cm⁻¹, 1.8 km/s, 140 ps, 2.8%; branch 2 at q = (1/5, 1/15, 0), ×4, 20 cm⁻¹, 2.5 km/s, 39 ps, 2.8%; branch 2 at q = (1/5, 1/15, −1/9), ×4, 19 cm⁻¹, 2.4 km/s, 37 ps, 2.4%; branch 2 at q = (0, 1/15, 0), ×2, 13 cm⁻¹, 2.2 km/s, 66 ps, 2.4%; branch 3 at q = (1/5, 1/15, 0), ×4, 34 cm⁻¹, 4.3 km/s, 9.3 ps, 2.0%; branch 1 at q = (1/5, 1/15, 0), ×4, 16 cm⁻¹, 2.1 km/s, 40 ps, 2.0%. The modes nearest Γ also stand for the longer waves that the mesh misses, so their shares, and those of the lowest frequencies, depend on the mesh. The four-phonon rates are sampled at random, so the lifetime and share of a mode that is scattered mostly that way can be far off.", "It would be 54% higher without four-phonon scattering, the same with one isotope of each element, and the same by relaxation times, which treat every collision as resisting the flow. Tunnelling between modes gives 16% of it, or 0.18 W/(m K), which is left out of the shares of the heat above. Our own correction for the longest sound waves, which phono3py's mesh samples poorly, gives 11% of the conductivity. In grains of 100 nm, whose walls scatter every phonon, it is 0.87 W/(m K), or 78% as much. Of the heat in those grains, tunnelling aside, half is carried below 37 cm⁻¹ and nine tenths below 100, and the lowest three branches carry 78%. With the bulk crystal's tunnelling, the conductivity within such a grain is 0.79 W/(m K) along a, 1.06 along b and 0.73 along c. Tunnelling isn't calculated again for the mean values without four-phonon scattering, with one isotope of each element and in grains, but is held at 0.18 W/(m K).", "By the fitted force constants, the lowest optical mode at Γ is 47 cm⁻¹, moving the atoms mostly along b, with 83% of its kinetic energy on Cd (51% on Cd2 and 32% on Cd1) and 15% on S; and the lowest mode of the waves that double the cell, at the zone-boundary point q = (1, 0, 0), is 32 cm⁻¹, moving the atoms mostly along c, with 56% of its kinetic energy on Cd (33% on Cd1 and 23% on Cd2), 22% on S, 12% on Cu and 10% on Ga. Under 40 cm⁻¹ the fit can be off by tens of cm⁻¹, and can hide a weak instability.", "At 600 K its phonons are strongly damped. Heat then also shifts their frequencies, which is left out, and can change the value by a third or more.", "A separate calculation of its harmonic spectrum, by frozen waves, found no imaginary mode at its own wavevectors."]}, "run_times": {"this_property": ["Drawing of randomly displaced supercells: 1 s on 4 vCPUs (Intel Xeon).", "r²SCAN single point, 182 runs: from 11 s (24 atoms, 28 k-points) to 47 s (40 atoms, 50 k-points) on 16 vCPUs (AMD EPYC), summing to 73 min.", "phono3py and FourPhonon, phonon Boltzmann transport with three-phonon scattering and randomly sampled four-phonon processes, after a fit of force constants to given forces (8 atoms, 1,350 three-phonon q-points): 6.6 min on 16 vCPUs (Intel Xeon).", "Together these used 21 vCPU-hours."]}}